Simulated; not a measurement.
{"formula": "Sr2MgIn12", "space_group": "P4/nbm", "property": "electric field gradients and quadrupole couplings", "method": {"name": "r²SCAN", "program": "dft", "known_error": "In our tests on 74 crystals, 83 quadrupole couplings of various elements lay typically 10% from the measured ones, and within 25% four times in five, though small ones can be far off."}, "notes": ["The gradients are for atoms at rest. Vzz is the tensor's principal value of largest size. A coupling is the size of eQVzz/h, for the isotope's tabulated quadrupole moment Q (Stone, IAEA, INDC(NDS)-0833, 2021). A site's number counts its element's sites in the structure's order.", "Spin–orbit coupling is left out, which can move the gradients at and beside In. In our tests it moved some heavy elements' by next to nothing, and Bi's in Bi₂Se₃ by over half."], "caution": "Some of these results are doubtful; see the notes after them.", "structure": {"origin_choice": 2, "cell": {"a": 6.988, "c": 17.382}, "sites": [["Sr", "4h", 0.75, 0.25, 0.2469], ["Mg", "2c", 0.75, 0.25, 0], ["In", "4g", 0.25, 0.25, 0.1842], ["In", "4g", 0.25, 0.25, 0.346], ["In", "8m", 0.0002, 0.9998, 0.0895], ["In", "8m", 0.0819, 0.9181, 0.5699]], "relaxed_in": "r²SCAN", "starting_structure": "a calculated one from the Alexandria database"}, "values": {"sites": {"Sr": {"Vzz_1e21_V_per_m2": -1.13, "asymmetry": 1.0, "isotope": "87Sr", "quadrupole_coupling_size_MHz": 8.34, "highest_NQR_line_MHz": 1.27}, "Mg": {"Vzz_1e21_V_per_m2": -0.32, "asymmetry": 0.0, "isotope": "25Mg", "quadrupole_coupling_size_MHz": 1.52, "highest_NQR_line_MHz": 0.457}, "In1": {"Vzz_1e21_V_per_m2": -4.01, "asymmetry": 0.0, "Vzz_axis": "along c (towards a neighbouring In)", "isotope": "115In", "quadrupole_coupling_size_MHz": 74.8, "highest_NQR_line_MHz": 12.5}, "In2": {"Vzz_1e21_V_per_m2": 0.68, "asymmetry": 0.0, "Vzz_axis": "along c (towards a neighbouring In)", "isotope": "115In", "quadrupole_coupling_size_MHz": 12.6, "highest_NQR_line_MHz": 2.11}, "In3": {"Vzz_1e21_V_per_m2": 5.61, "asymmetry": 0.87, "Vzz_axis": "at right angles to c", "isotope": "115In", "quadrupole_coupling_size_MHz": 105, "highest_NQR_line_MHz": 16.3}, "In4": {"Vzz_1e21_V_per_m2": -12.8, "asymmetry": 0.54, "Vzz_axis": "at 13° to its shortest bond (to In)", "isotope": "115In", "quadrupole_coupling_size_MHz": 239, "highest_NQR_line_MHz": 38.8}}}, "ground_state": {"method": "r²SCAN", "program": "dft", "energy_above_hull_meV_per_atom": 19, "magnetic_order": "none"}, "notes_on_the_results": {"notes": ["At In1, a coarser mesh of k-points changes the gradient by 12%.", "At In2, a coarser mesh of k-points changes the gradient by 23%.", "At In3, a coarser mesh of k-points changes the gradient by 7%.", "By Löwdin's projections, In1's p orbital along the axis of Vzz holds 0.74 electrons, and the two across it 0.73 each on average; In3's p orbital along the axis of Vzz holds 0.59 electrons, and the two across it 0.78 each on average; In4's p orbital along the axis of Vzz holds 0.74 electrons, and the two across it 0.55 each on average. These counts move charge from anions to cations, so they compare only between sites with like neighbours, and to about 0.03 electron. In our tests an imbalance of under 0.2 electron followed the gradient poorly.", "At Sr and Mg, a coarser mesh of k-points may change the gradient by up to a quarter, or by 0.04 × 10²¹ V/m² where it is small.", "Where the asymmetry is near 1, Vzz's sign and axis say little."]}, "run_times": {"this_property": ["r²SCAN single point with electric field gradients, 2 runs (30 atoms): 36 s (72 k-points) and 41 s (128 k-points) on 16 vCPUs (Intel Xeon).", "r²SCAN single point (30 atoms, 100 k-points): 18 s on 16 vCPUs (AMD EPYC).", "Together these used 25 vCPU-minutes."]}}